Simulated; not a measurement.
{"property": "hyperfine couplings of a paramagnetic defect, as ESR and ENDOR would see them", "host": "diamond", "formula": "C", "defect": "Al on a site of C next to a vacancy of C", "symbol": "Al_C–v_C", "charge": 0, "spin_S": "1/2", "method": "Every coupling is calculated by DFT, and not measured, in the plane-wave PAW program VASP 6.6.1 (a patched build), with the tensors as in Szász, Hornos, Marsman and Gali (Phys. Rev. B 88, 075202). Each is under its method's name: the screened hybrid HSE06; DD-PBE0, an unscreened hybrid with a share of 1/ε∞ = 0.173 of exact exchange (with ε∞ from r²SCAN in our DFT code); the meta-GGA r²SCAN; or the GGA PBEsol. With less exact exchange a trapped carrier tends to spread further. The cell has 216 sites, on r²SCAN's lattice from our DFT code, with the Γ point alone, a cutoff of 400 eV and the PAW files Al_GW and C. The starting structure and the spin came from an earlier search over sites, shapes and spins, in r²SCAN and HSE06 in our DFT code. That state was first relaxed more tightly in HSE06 in that program. HSE06 relaxed it at that spin, aiming at forces under 0.05 eV/Å. Each method was then made self-consistent at that one structure and spin, from HSE06's orbitals. The contact term includes VASP's perturbative term for the core's polarisation at C, which VASP finds with a GGA's potential in every method. It leaves out the frozen core's polarisation at Al. The calculation is scalar-relativistic, with no spin–orbit coupling, and so has no g shift and no orbital term. It has no vibrations either. Nuclear spins, moments and abundances are from EasySpin's table, after Stone (IAEA INDC(NDS)-0658 and 0650).", "lab_check": "For nuclei other than transition-metal guests' own, the method passed its check against 73 measured couplings of 45 centres: HSE06's median error in a coupling's size was 7%, with 65 within 30%. DD-PBE0's was 7%, r²SCAN's 10% and PBEsol's 19%. HSE06's median error in 16 measured quadrupole couplings' sizes was 8%, and 58 of 71 centres had the point group of their source's model. Signs weren't checked, and many of the measured values were read from abstracts or from others' tables. Another 8 measured centres have no finished calculation.", "known_error": "In tests in HSE06 on a few centres, the largest coupling of the atom with the most spin changed by up to 7% in a cell twice as large (5 centres, in SiC, AlN, Si₃N₄ and HfO₂), by up to 3% with a higher cutoff and finer grids (9 centres), and by under 1% when relaxed further (10). In the first two of those tests, weaker couplings changed by up to 11% and 6%. All of those were at the Γ point. For five more centres in smaller cells of InGaZnO₄, In₂O₃ and ZnO, three of them at a mean-value point, the higher cutoff and finer grids changed none by over 4%. In narrower gaps the spin reaches further, and the errors are larger: for Se⁺ in Si, in PBEsol, 512 sites on a mesh changed the nearest Si's coupling by about 20%, and a weaker one by over a factor of two. Each PAW file was tested on a few small radicals or free ions, against all-electron X2C in PySCF in the same functional, with the coupling's operator by our own code. Each isotope below has VASP's error in a for the worst test with s-like spin, and for the worst with pure p or d spin, whose a comes from polarisation alone, where there was such a test. Those errors are percentages of the all-electron HSE06 value, and a positive one lies on the side away from zero. With p or d spin, much of r²SCAN's and PBEsol's difference from HSE06 in a is this error in the core's treatment, so b and the atoms' spins compare the functionals more fairly. The field gradients weren't tested in that way. Quadrupole couplings of B, Zn, Ga, Ge and In may be somewhat off. Searching 61 defects again, with three times the random moves, found a lower state at 7 of their 183 stable charges (4%).", "definitions": "Couplings are for H = S·A·I, with the state's whole spin S, and include the sign of the isotope's magnetic moment. The isotropic part a is the contact term. The axial part b is half of the dipolar principal value of largest size, so an axial tensor has a + 2b along its axis and a − b across it. At g = 2, 28.0 MHz splits a line by 1 mT. Vzz is the electric field gradient's principal value of largest size, and η is |Vxx − Vyy|/|Vzz|. In the methods other than HSE06, b and Vzz are from the principal values whose axes lie nearest to HSE06's. An atom's spin is the net spin, in electrons, of all the space that is nearer to it than to any other atom, so a vacancy's is shared among its neighbours. The parts by angular momentum are those within its PAW sphere, which misses much of a diffuse orbital and can take in some of a neighbour's. Places are in Å from the defect's middle. They and the axes are in the Cartesian frame of the primitive cell below. A small v is a vacancy.", "notes": ["In HSE06 the opposed spins add to -0.35, with up to -0.28 on one atom. If that is a further unpaired electron, and not just polarisation, one determinant isn't a pure spin state, and these couplings lack the projection on to one, which can change them by a third or more.", "The quadrupole coupling of Al may be somewhat too small, through its PAW file.", "The energy changes little in HSE06 as the spin is shared otherwise among its atoms, so a real centre may share it otherwise, or show an average."], "structure_in_HSE06": {"in_words": "One Al lies about midway between a 4-fold site of C and a 4-fold site of C, both empty, with 6 C at 1.99 to 2.06 Å.", "atoms_as_element_x_y_z_spin": ["Al 0.00 0.00 0.00 0.02", "C -1.32 -0.56 -1.37 0.06", "C -1.32 1.37 0.56 0.06", "C 0.59 1.39 -1.39 -0.28", "C -0.51 -1.41 1.41 0.28", "C 1.41 0.53 1.40 0.30", "C 1.42 -1.40 -0.53 0.30"]}, "spin_on_all_atoms_by_element": {"HSE06": {"Al": 0.02, "C": 0.98}, "DD-PBE0": {"Al": 0.02, "C": 0.98}, "r²SCAN": {"Al": 0.02, "C": 0.98}, "PBEsol": {"Al": 0.03, "C": 0.97}}, "isotopes": {"²⁷Al": {"I": "5/2", "γ/2π_MHz/T": 11.103, "Q_barn": 0.1466, "natural_abundance_percent": 100.0, "tests_on_radicals": {"with s-like spin": {"all_electron_a_in_HSE06_MHz": 640, "VASP's_error_percent": {"HSE06": -1, "r²SCAN": -5, "PBEsol": 0}}, "with pure p spin": {"all_electron_a_in_HSE06_MHz": -118, "VASP's_error_percent": {"HSE06": 4, "r²SCAN": 11, "PBEsol": -4}}, "VASP's_error_in_b_in_HSE06_percent": 0}}, "¹³C": {"I": "1/2", "γ/2π_MHz/T": 10.708, "natural_abundance_percent": 1.07, "tests_on_radicals": {"with s-like spin": {"all_electron_a_in_HSE06_MHz": 288, "VASP's_error_percent": {"HSE06": 1, "r²SCAN": 9, "PBEsol": 5}}, "with pure p spin": {"all_electron_a_in_HSE06_MHz": 83.2, "VASP's_error_percent": {"HSE06": 5, "r²SCAN": 40, "PBEsol": 19}}, "VASP's_error_in_b_in_HSE06_percent": 3}}}, "about_the_shells": "No symmetry was imposed on the runs. The approximate point group has those of the crystal's operations that keep the nearby atoms within 0.07 Å (0.2 Å in a flexible network, if its bonds match), and the main spins and their couplings within 15%, in HSE06 or on a mesh if one was run. Spins and tensors are averaged over it, since the supercell and its k-point often have less symmetry than the defect. Where they split like nuclei by more than that, the group found is too low. A shell is the nuclei of one element that lie about as far from the defect's middle and whose principal values match within about 5% of the largest, by symmetry or by chance. Its values are their mean, and its place, neighbours and axis are those of one of them. Only the defect's own atoms, those with the most spin and the most strongly coupled are given, and none that lies nearly as close to the defect's image in the next cell. The values are for one frozen structure, whose spin can be gathered on fewer atoms than ESR finds. A real centre that hops or tunnels between like distortions shows their average, and one on another of the host's sites may differ.", "approximate_point_group": "Cs", "shells": [{"nucleus": "²⁷Al", "count": 1, "role": "the defect's own", "place_Å": "0.00 0.00 0.00", "from_the_nearest_atom_with_the_most_spin_Å": 2.06, "neighbours": "6 C at 1.99 to 2.06 Å", "spin_on_each_atom": {"HSE06": 0.019, "DD-PBE0": 0.022, "r²SCAN": 0.02, "PBEsol": 0.033}, "spin_in_its_sphere_in_HSE06": {"s": -0.009, "p": -0.018, "d": 0.043}, "isotropic_a_MHz": {"HSE06": -86.4, "DD-PBE0": -73.2, "r²SCAN": -67.4, "PBEsol": -35.9}, "axial_b_MHz": {"HSE06": 1.65, "DD-PBE0": 1.57, "r²SCAN": 1.13, "PBEsol": 1.07}, "principal_values_in_HSE06_MHz": [-89.3, -86.9, -83.1], "axis_of_b_in_HSE06": "-0.30 0.67 -0.67", "quadrupole_coupling_eQVzz/h_MHz": {"HSE06": 7.23, "DD-PBE0": 4.97, "r²SCAN": 3.86, "PBEsol": 3.8}, "η_in_HSE06": 0.18}, {"nucleus": "¹³C", "count": 2, "role": "the one with the most spin in HSE06", "place_Å": "1.42 -1.40 -0.53", "neighbours": "3 C at 1.51 to 1.52 Å and 1 Al at 2.06 Å", "spin_on_each_atom": {"HSE06": 0.296, "DD-PBE0": 0.259, "r²SCAN": 0.219, "PBEsol": 0.185}, "spin_in_its_sphere_in_HSE06": {"s": 0.02, "p": 0.182}, "isotropic_a_MHz": {"HSE06": 104, "DD-PBE0": 87.9, "r²SCAN": 84.6, "PBEsol": 58.8}, "core's_part_of_a_in_HSE06_MHz": -37.7, "axial_b_MHz": {"HSE06": 33.4, "DD-PBE0": 29.4, "r²SCAN": 25.6, "PBEsol": 20.9}, "principal_values_in_HSE06_MHz": [170, 70.5, 69.9], "axis_of_b_in_HSE06": "-0.56 0.57 0.60"}, {"nucleus": "¹³C", "count": 1, "place_Å": "-0.51 -1.41 1.41", "from_the_nearest_atom_with_the_most_spin_Å": 2.73, "neighbours": "3 C at 1.51 Å and 1 Al at 2.06 Å", "spin_on_each_atom": {"HSE06": 0.279, "DD-PBE0": 0.179, "r²SCAN": 0.059, "PBEsol": 0.013}, "spin_in_its_sphere_in_HSE06": {"s": 0.017, "p": 0.172}, "isotropic_a_MHz": {"HSE06": 81.5, "DD-PBE0": 51.8, "r²SCAN": 22.3, "PBEsol": 4.04}, "core's_part_of_a_in_HSE06_MHz": -35.8, "axial_b_MHz": {"HSE06": 31.3, "DD-PBE0": 20.2, "r²SCAN": 6.83, "PBEsol": 1.34}, "principal_values_in_HSE06_MHz": [144, 50.4, 50.0], "axis_of_b_in_HSE06": "0.61 0.56 -0.56"}, {"nucleus": "¹³C", "count": 1, "place_Å": "0.59 1.39 -1.39", "from_the_nearest_atom_with_the_most_spin_Å": 3.03, "neighbours": "3 C at 1.51 Å and 1 Al at 2.05 Å", "spin_on_each_atom": {"HSE06": -0.281, "DD-PBE0": -0.175, "r²SCAN": -0.045, "PBEsol": -0.004}, "spin_in_its_sphere_in_HSE06": {"s": -0.015, "p": -0.173}, "isotropic_a_MHz": {"HSE06": -71.6, "DD-PBE0": -42.2, "r²SCAN": -11.8, "PBEsol": -0.67}, "core's_part_of_a_in_HSE06_MHz": 36.3, "axial_b_MHz": {"HSE06": -31.6, "DD-PBE0": -19.8, "r²SCAN": -5.26, "PBEsol": -0.61}, "principal_values_in_HSE06_MHz": [-135, -40.4, -39.6], "axis_of_b_in_HSE06": "0.61 0.56 -0.56"}, {"nucleus": "¹³C", "count": 2, "place_Å": "-1.32 -0.56 -1.37", "from_the_nearest_atom_with_the_most_spin_Å": 2.98, "neighbours": "3 C at 1.50 to 1.52 Å and 1 Al at 1.99 Å", "spin_on_each_atom": {"HSE06": 0.063, "DD-PBE0": 0.088, "r²SCAN": 0.115, "PBEsol": 0.124}, "spin_in_its_sphere_in_HSE06": {"s": 0.005, "p": 0.042}, "isotropic_a_MHz": {"HSE06": 26.0, "DD-PBE0": 33.9, "r²SCAN": 46.7, "PBEsol": 41.3}, "core's_part_of_a_in_HSE06_MHz": -8.64, "axial_b_MHz": {"HSE06": 8.5, "DD-PBE0": 11.0, "r²SCAN": 14.0, "PBEsol": 14.3}, "principal_values_in_HSE06_MHz": [43.0, 18.9, 16.2], "axis_of_b_in_HSE06": "0.43 0.54 0.72"}, {"nucleus": "¹³C", "count": 2, "place_Å": "2.29 3.12 -1.32", "from_the_nearest_atom_with_the_most_spin_Å": 3.86, "neighbours": "4 C at 1.53 to 1.55 Å", "spin_on_each_atom": {"HSE06": -0.026, "DD-PBE0": -0.017, "r²SCAN": -0.006, "PBEsol": -0.001}, "spin_in_its_sphere_in_HSE06": {"s": -0.003, "p": -0.018}, "isotropic_a_MHz": {"HSE06": -14.6, "DD-PBE0": -9.22, "r²SCAN": -3.39, "PBEsol": -0.69}, "core's_part_of_a_in_HSE06_MHz": 3.67, "axial_b_MHz": {"HSE06": -3.55, "DD-PBE0": -2.35, "r²SCAN": -0.81, "PBEsol": -0.18}, "principal_values_in_HSE06_MHz": [-21.7, -11.1, -11.0], "axis_of_b_in_HSE06": "0.64 0.60 -0.48"}, {"nucleus": "¹³C", "count": 2, "place_Å": "3.17 -1.36 -2.23", "from_the_nearest_atom_with_the_most_spin_Å": 2.45, "neighbours": "4 C at 1.53 to 1.54 Å", "spin_on_each_atom": {"HSE06": 0.024, "DD-PBE0": 0.021, "r²SCAN": 0.019, "PBEsol": 0.015}, "spin_in_its_sphere_in_HSE06": {"s": 0.002, "p": 0.017}, "isotropic_a_MHz": {"HSE06": 14.2, "DD-PBE0": 12.1, "r²SCAN": 11.8, "PBEsol": 8.11}, "core's_part_of_a_in_HSE06_MHz": -3.45, "axial_b_MHz": {"HSE06": 3.43, "DD-PBE0": 3.03, "r²SCAN": 2.73, "PBEsol": 2.22}, "principal_values_in_HSE06_MHz": [21.1, 10.9, 10.6], "axis_of_b_in_HSE06": "-0.61 0.47 0.64"}, {"nucleus": "¹³C", "count": 2, "place_Å": "-2.20 -3.15 1.36", "from_the_nearest_atom_with_the_most_spin_Å": 4.44, "neighbours": "4 C at 1.53 to 1.54 Å", "spin_on_each_atom": {"HSE06": 0.022, "DD-PBE0": 0.014, "r²SCAN": 0.004, "PBEsol": 0.0}, "spin_in_its_sphere_in_HSE06": {"s": 0.002, "p": 0.016}, "isotropic_a_MHz": {"HSE06": 13.4, "DD-PBE0": 8.38, "r²SCAN": 2.92, "PBEsol": 0.24}, "core's_part_of_a_in_HSE06_MHz": -3.14, "axial_b_MHz": {"HSE06": 3.19, "DD-PBE0": 2.04, "r²SCAN": 0.58, "PBEsol": 0.1}, "principal_values_in_HSE06_MHz": [19.7, 10.3, 10.0], "axis_of_b_in_HSE06": "0.63 0.62 -0.47"}], "agreement_between_methods": {"about": "Each is against HSE06. The overlap is 1 − Σ|s − s′|/Σ(|s| + |s′|) over all atoms, and is 1 where their spins are the same. The counts and the mean are over the shells above that have a principal value of 5 MHz or more in HSE06, and the mean is of the changes' sizes, in the principal value whose axis lies nearest to that of HSE06's largest.", "DD-PBE0": {"overlap_of_the_atoms'_spins": 0.86, "shells_with_the_same_sign_of_a": "8 of 8", "same_strongest_shell": true, "mean_change_in_the_largest_principal_value_percent": 28}, "r²SCAN": {"overlap_of_the_atoms'_spins": 0.66, "shells_with_the_same_sign_of_a": "8 of 8", "same_strongest_shell": true, "mean_change_in_the_largest_principal_value_percent": 56}, "PBEsol": {"overlap_of_the_atoms'_spins": 0.54, "shells_with_the_same_sign_of_a": "8 of 8", "same_strongest_shell": true, "mean_change_in_the_largest_principal_value_percent": 74}}, "host_crystal": {"space_group": "Fd-3m", "primitive_cell_Å": ["0.0000 1.7799 -1.7799", "-1.7799 -1.7799 0.0000", "0.0000 1.7799 1.7799"], "supercell_matrix": [[-3, 0, 3], [-3, 0, -3], [-3, -6, -3]], "nearest_image_Å": 10.7}, "run_times": ["a rough start in PBEsol or PBEsol+U, an HSE06 relaxation, and the couplings in HSE06 and then in the three other methods, in VASP (215 atoms): 6,098 s on 16 vCPUs (AMD EPYC)."]}